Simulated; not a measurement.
{"formula": "Ba2ZnSc(BO3)3", "space_group": "P-1", "property": "elastic stiffness", "method": {"name": "r²SCAN, from the stresses under strains of about 1% with the atoms relaxed, at 0 K", "program": "dft", "known_error": "In our tests of r²SCAN on semiconductors and insulators without moments, the bulk modulus was typically 6% from the measured one (167 crystals), and the shear modulus 4%, mostly too high (57)."}, "notes": ["The constants are the independent ones, in Voigt's notation, with x along a and y in the plane of a and b.", "The first three moduli are a polycrystal's, as Hill's means of Reuss's and Voigt's bounds, and they give the sound speeds and the Debye temperature. The hydrostatic bulk modulus is a single crystal's, in the limit of zero pressure. The minimum conductivity is Cahill's estimate of what vibrations alone would carry in the same solid fully disordered, at high temperature, and isn't the crystal's.", "An elastically stable crystal can still have unstable vibrations.", "The remaining notes are on the crystal's structure and ground state.", "The gap in r²SCAN is typically 20 to 30% too narrow, by our tests."], "values": {"bulk_modulus_GPa": 82.4, "shear_modulus_GPa": 40.5, "young_modulus_GPa": 104, "poisson_ratio": 0.29, "elastically_stable": true, "elastic_constants_GPa": {"C11": 122, "C12": 66.3, "C13": 46.9, "C22": 143, "C23": 48.9, "C33": 214, "C44": 39.0, "C55": 34.9, "C66": 42.8, "C14": 7.9, "C15": 1.5, "C16": 13.9, "C24": -0.7, "C25": 6.4, "C26": 33.2, "C34": 17.3, "C35": 18.4, "C36": 12.5, "C45": 7.6, "C46": 3.3, "C56": 3.7}, "density_g_per_cm3": 4.49, "hydrostatic_bulk_modulus_GPa": 75.6, "bulk_modulus_bounds_GPa": [75.6, 89.2], "shear_modulus_bounds_GPa": [36.6, 44.5], "universal_anisotropy_index": 1.3, "bulk_over_shear_modulus": 2.03, "young_moduli_along_x_y_z_GPa": [86.4, 87.0, 179], "linear_compressibilities_along_x_y_z_per_TPa": [5.07, 5.14, 3.02], "longitudinal_sound_speed_km_per_s": 5.51, "transverse_sound_speed_km_per_s": 3.01, "mean_sound_speed_km_per_s": 3.35, "debye_temperature_K": 425, "minimum_lattice_thermal_conductivity_W_per_m_K": 1.2}, "structure": {"cell": {"a": 6.434, "b": 8.354, "c": 9.123, "alpha": 112.25, "beta": 103.51, "gamma": 102.35}, "sites": [["Ba", "2i", 0.0511, 0.3689, 0.2645], ["Ba", "2i", 0.2411, 0.9076, 0.2971], ["Zn", "2i", 0.4047, 0.2171, 0.0263], ["Sc", "2i", 0.3172, 0.3277, 0.6549], ["B", "2i", 0.1672, 0.9683, 0.6762], ["B", "2i", 0.2763, 0.521, 0.9852], ["B", "2i", 0.4477, 0.6885, 0.62], ["O", "2i", 0.0137, 0.1767, 0.4548], ["O", "2i", 0.1426, 0.3802, 0.8277], ["O", "2i", 0.1705, 0.0058, 0.8376], ["O", "2i", 0.2776, 0.548, 0.6088], ["O", "2i", 0.3091, 0.6998, 0.0104], ["O", "2i", 0.3273, 0.0759, 0.6454], ["O", "2i", 0.3716, 0.4823, 0.1155], ["O", "2i", 0.3857, 0.1902, 0.2266], ["O", "2i", 0.4559, 0.7055, 0.4767]], "relaxed_in": "r²SCAN", "starting_structure": "a calculated one from the Open Quantum Materials Database"}, "ground_state": {"method": "r²SCAN", "program": "dft", "energy_above_hull_meV_per_atom": 0, "magnetic_order": "none"}, "run_times": {"this_property": ["r²SCAN relaxation in a fixed cell for the elastic constants, 13 runs (32 atoms, 54 k-points): from 16 s (4 steps) to 1.8 min (6 steps) on 16 vCPUs, summing to 15 min."]}}